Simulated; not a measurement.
{"formula": "CuZnPdF6", "space_group": "P-31c", "property": "dielectric response", "method": {"name": "r²SCAN finite displacements for the vibrations and the Born charges, by forces and Berry phases, and HSE06 perturbation theory for the electronic permittivity, at 0 K, in its magnetic order and averaged over that order's domains", "program": "dft", "known_error": "In our tests of this method on magnetic insulators in which HSE06 gave a value, most of them with a U, the electronic permittivity was typically 5% from the measured one (12 crystals, whose mean errors reached 10%), and the static one typically 7% (15, many measured at room temperature, whose mean errors reached 21%), but no tested crystal had a moment on a 4d or 5d metal."}, "notes": ["Perturbation theory here doesn't take r²SCAN with spin, so the electronic permittivity is HSE06's, on the same structure.", "The indices and the reflectance, at normal incidence, hold well below the gap and above the vibrations, and the polarisability is by Clausius and Mossotti's relation. A single permittivity is a mean over directions, and the single index and the reflectance follow from the mean electronic permittivity. The principal indices are listed lowest first, and the birefringence is their spread.", "Tensors have x along a and y in the plane of a and b, and a Born tensor is that of the atom at its site's listed position, with a row for each direction of the field.", "The listed frequencies are harmonic, at Γ and transverse, with each degenerate set given once. Stability away from Γ wasn't calculated.", "The remaining notes are on the crystal's structure and ground state.", "r²SCAN can choose the wrong magnetic order, or give one to a crystal that really has none."], "caution": "Some of these results are doubtful; see the notes after them.", "structure": {"cell": {"a": 5.237, "c": 9.222}, "sites": [["Cu", "2c", "1/3", "2/3", 0.25], ["Zn", "2d", "2/3", "1/3", 0.25], ["Pd", "2b", 0, 0, 0], ["F", "12i", 0.002, 0.3471, 0.1334]], "relaxed_in": "r²SCAN", "starting_structure": "a calculated one from the Alexandria database"}, "values": {"static_permittivity": 6.04, "electronic_permittivity": 2.68, "ionic_permittivity": 3.35, "refractive_index": 1.64, "principal_refractive_indices": [1.625, 1.644, 1.644], "birefringence": 0.018, "reflectance_below_the_gap": 0.058, "electronic_polarisability_Å3_per_formula_unit": 9.39, "static_permittivity_tensor": [[6.03, 0, 0], [0, 6.03, 0], [0, 0, 6.05]], "electronic_permittivity_tensor": [[2.7, 0, 0], [0, 2.7, 0], [0, 0, 2.64]], "born_charges_e": [{"site": "Cu", "mean": 2.18, "tensor": [[2.28, 0, 0], [0, 2.28, 0], [0, 0, 1.99]]}, {"site": "Zn", "mean": 2.35, "tensor": [[2.47, 0, 0], [0, 2.47, 0], [0, 0, 2.12]]}, {"site": "Pd", "mean": 2.42, "tensor": [[2.4, 0.01, 0], [-0.01, 2.4, 0], [0, 0, 2.47]]}, {"site": "F", "mean": -1.16, "tensor": [[-1.1, 0.08, 0.26], [0.04, -1.28, -0.53], [0.25, -0.53, -1.1]]}], "infrared_active_frequencies_cm-1": [109, 120, 142, 156, 186, 202, 233, 239, 271, 313, 347, 357, 373, 429], "permittivity_that_each_adds": [0.0, 0.2, 0.22, 0.08, 0.01, 0.58, 0.03, 0.02, 0.0, 0.01, 0.22, 1.48, 0.48, 0.02], "other_optical_frequencies_cm-1": [100, 107, 116, 160, 161, 206, 221, 237, 246, 248, 253, 298, 339, 358, 390, 404, 418, 463, 464, 468], "highest_polar_longitudinal_frequency_cm-1": 495}, "ground_state": {"method": "r²SCAN", "program": "dft", "energy_above_hull_meV_per_atom": 34, "magnetic_order": "ferrimagnetic", "kind_of_order_is_decided_in_this_method": false}, "notes_on_the_results": {"notes": ["Of the 3.35 that the ions add to the mean permittivity, 1.48 comes from the vibration at 357 cm⁻¹ (kinetic energy 76% F and 13% Cu), 0.58 from that at 202 cm⁻¹ (86% F and 12% Pd) and 0.48 from that at 373 cm⁻¹ (80% F and 17% Cu). The lowest vibration that adds 0.1 or more is at 120 cm⁻¹ (42% Zn, 34% Cu and 20% F), and adds 0.20. The polar vibrations' mean frequency, weighted by what each adds and taken over inverse squares, is 235 cm⁻¹.", "The lowest optical vibration's kinetic energy is 40% F, 32% Zn and 29% Cu, and the highest one's 93% F.", "Where the gap without exact exchange is narrow or closed, as it is here, HSE06's electronic permittivity can be far off.", "The structure's symmetry forbids piezoelectricity.", "For comparison, the crystal was relaxed again and calculated wholly in PBEsol, with a U of 7 eV on Cu and 3.5 eV on Pd. Its volume there is 0.1% smaller. Its gap on the k-mesh is then 1.94 eV. That gives a mean electronic permittivity of 3.21 and a static one of 6.76, with the lowest vibration at 99 cm⁻¹. That relaxation, and any run in PBEsol with phonons or Berry phases, count in this record's times, but not in its values.", "The remaining notes are on the crystal's structure and ground state.", "The magnetic order is undecided, since the lowest states are too close to rank with confidence.", "A distortion to a lower symmetry strains the crystal by up to 2.9% and shifts atoms by up to 0.07 Å, which is averaged out in the structure that is given.", "Without a U, the gap in r²SCAN of a compound with moments on an open d shell can be several times too narrow."]}, "run_times": {"this_property": ["r²SCAN finite-difference Γ-point phonons with their ground state (18 atoms, 160 k-points, spin-polarised): 15 min on 16 vCPUs (Intel Xeon).", "r²SCAN single point with Berry-phase polarisation, 28 runs (18 atoms, 256 k-points, spin-polarised): 23 s to 2.5 min each on 16 vCPUs, summing to 38 min.", "HSE06 single point (18 atoms, 40 k-points, spin-polarised): 1.8 min on 16 vCPUs (Intel Xeon).", "HSE06 DFPT permittivity and Born charges with their ground state (18 atoms, 40 k-points, further k-points of its own for the field's response, spin-polarised): 8.5 min on 32 vCPUs (Intel Xeon).", "PBEsol+U single point, 4 runs (18 atoms, spin-polarised): from 11 s (24 k-points, light settings) to 17 s (48 k-points) on 4 vCPUs (Intel Xeon), summing to 56 s.", "PBEsol+U search for the lowest filling of the orbitals, 2 runs (18 atoms, 12 k-points, spin-polarised, light settings): 11 to 79 s each on 4 vCPUs (Intel Xeon).", "PBEsol+U relaxation, 2 runs (18 atoms, spin-polarised): 16 s (48 k-points, 7 steps) and 18 s (160 k-points, 2 steps) on 16 vCPUs (Intel Xeon).", "PBEsol+U single point with band energies, 2 runs (18 atoms, 160 k-points, spin-polarised): 24 s (bands at 27 k-points) and 35 s (bands at 80 k-points) on 16 vCPUs (Intel Xeon).", "PBEsol+U DFPT Γ-point phonons, permittivity and Born charges with their ground state (18 atoms, 75 k-points, further k-points of its own for the field's response, spin-polarised): 3.6 min on 16 vCPUs (Intel Xeon).", "Together these used 21 vCPU-hours."]}}